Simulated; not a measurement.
{"formula": "Pa2H2SeS2", "space_group": "R-3m", "property": "band gap", "method": {"name": "HSE06, without phonons or spin–orbit coupling", "program": "dft", "known_error": "We have no test on such magnets, and in our tests on four magnetic dioxides of actinides HSE06 missed the measured gap by 0.3 eV on average."}, "notes": ["HSE06 with spin–orbit coupling isn't set up here for magnets.", "Spin–orbit coupling, which is left out, splits a partly filled f shell, and may change this gap markedly.", "The remaining notes are on the crystal's structure and ground state.", "Few compounds of Pa have been made, so a missing competing phase is likelier than usual.", "A partly filled 5f shell has several states in r²SCAN, and a calculation can end in one that is up to 0.1 eV per atom above the lowest, with another gap and another ranking of the magnetic orders.", "r²SCAN puts the filled 5f levels of protactinium too high and the empty ones too low, which can close a gap, and then makes its magnetic order unreliable.", "r²SCAN+rVV10 can give a metal moments that are too large, or that the real one lacks, and can choose the wrong order."], "caution": "Some of these results are doubtful; see the notes after them.", "values": {"band_gap_eV": 1.15, "gap_type": "direct", "valence_top_at": "Γ", "conduction_bottom_at": "Γ", "least_direct_gap_eV": 1.15, "band_gap_with_spin_orbit_eV": null, "sizes_of_the_largest_moments_within_atomic_spheres_μB": {"Pa": 0.75}}, "structure": {"cell": {"a": 3.886, "c": 30.542}, "sites": [["Pa", "6c", 0, 0, 0.266], ["H", "6c", 0, 0, 0.3951], ["Se", "3a", 0, 0, 0], ["S", "6c", 0, 0, 0.1175]], "relaxed_in": "r²SCAN+rVV10", "starting_structure": "a calculated one from the Alexandria database"}, "ground_state": {"method": "r²SCAN+rVV10", "program": "dft", "energy_above_hull_meV_per_atom": 54, "band_gap_eV": 0.0, "band_gap_with_spin_orbit_eV": 0.0, "magnetic_order": "ferromagnetic", "kind_of_order_is_decided_in_this_method": false}, "notes_on_the_results": {"notes": ["Both edges belong to the majority spin.", "HSE06's state is the lower of two that were found with the d or f orbitals filled differently, by 12 meV per atom.", "The structure was relaxed as a metal's, since r²SCAN+rVV10 leaves it no gap.", "The remaining notes are on the crystal's structure and ground state.", "The ground state's moments on protactinium are the spins alone, without the orbital moments that spin–orbit coupling brings. The real moments on protactinium, and their order, may be quite different, or they may vanish.", "The magnetic order is undecided, since the lowest states are too close to rank with confidence.", "Spin–orbit coupling takes the ground state's density of states at the Fermi level from 0.59 to 0.76 per eV per atom. So large a change may come from a sharp peak, and is then unreliable."]}, "run_times": {"this_property": ["HSE06 single point with band energies, 3 runs (7 atoms, 121 k-points, spin-polarised): from 3.0 min (bands at 7 k-points) to 4.3 min (bands at 9 k-points) on 16 vCPUs (Intel Xeon), summing to 10 min.", "PBEsol+U single point, 2 runs (7 atoms, 25 k-points, spin-polarised): 5 to 7 s each on 4 vCPUs (Intel Xeon).", "PBEsol+U search for the lowest filling of the orbitals (7 atoms, 25 k-points, spin-polarised, light settings): 20 s on 4 vCPUs (Intel Xeon).", "Together these used 2.8 vCPU-hours."]}}